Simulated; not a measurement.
{"formula": "MnGaAlSe4", "space_group": "I-4", "property": "effective masses", "method": {"name": "r²SCAN+rVV10 without spin–orbit coupling or phonons, as the bare bands' conductivity masses, averaged over each edge's carriers at 300 K", "program": "The DFT code and BoltzTraP2 26.3.1", "known_error": "We have no test on magnets, whose masses depend strongly on the functional."}, "notes": ["A carrier's mass is the harmonic mean over directions.", "The distance to the next band is the least at one k-point, among the states within 0.1 eV of the edge.", "The masses are averaged over magnetic domains.", "The moments are held in their order, which a real crystal may have lost at 300 K. Another order, even of nearly the same energy, can halve or double a heavy mass.", "The remaining notes are on the crystal's structure and ground state.", "Without a U, the gap in r²SCAN+rVV10 of a compound with moments on an open d shell can be several times too narrow.", "r²SCAN+rVV10 can choose the wrong magnetic order, or give one to a crystal that really has none."], "values": {"electron_mass_mₑ": 1.4, "electron_masses_by_direction_mₑ": {"in the ab plane": 1.8, "along c": 0.95}, "electron_density_of_states_mass_mₑ": 1.4, "effective_density_of_conduction_states_at_300_K_per_cm3": 4.2e+19, "distance_to_the_next_conduction_band_of_its_spin_eV": 0.2, "hole_mass_mₑ": 1.9, "hole_masses_by_direction_mₑ": {"in the ab plane": 2.1, "along c": 1.6}, "hole_density_of_states_mass_mₑ": 3.1, "effective_density_of_valence_states_at_300_K_per_cm3": 1.4e+20, "distance_to_the_next_valence_band_of_its_spin_eV": 0.11}, "structure": {"cell": {"a": 5.662, "c": 10.784}, "sites": [["Mn", "2a", 0, 0, 0], ["Ga", "2c", 0, 0.5, 0.25], ["Al", "2b", 0, 0, 0.5], ["Se", "8g", 0.2323, 0.2468, 0.6332]], "relaxed_in": "r²SCAN+rVV10", "starting_structure": "a calculated one from the Open Quantum Materials Database"}, "ground_state": {"method": "r²SCAN+rVV10", "program": "dft", "energy_above_hull_meV_per_atom": 1, "magnetic_order": "antiferromagnetic"}, "notes_on_the_results": {"notes": ["The magnetic cell is twice as large as the crystal's primitive cell. That folds the bands, so the next band can be the same one, brought from another wavevector."]}, "run_times": {"this_property": ["r²SCAN+rVV10 single point with band energies, 5 runs (14 atoms, 128 k-points, spin-polarised): from 76 s (bands at 85 k-points) to 3.0 min (bands at 320 k-points) on 16 vCPUs (AMD EPYC), summing to 11 min.", "BoltzTraP2, band interpolation and Boltzmann transport (14 atoms, 14 bands, 617 irreducible k-points): 13 s on 4 vCPUs (AMD EPYC).", "Together these used 3.0 vCPU-hours."]}}